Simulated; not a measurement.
{"formula": "NbCuZnAl", "space_group": "Pmmm", "property": "relaxed structure and formation energy", "method": {"name": "r²SCAN", "program": "dft", "known_error": "On alloys and other crystals with few anions or none in our tests, it missed measured formation enthalpies by 0.05 eV per atom and volumes by 1.5% on average. Its competing phases and elements may have used any of our builds. Put on one zero, their energies agreed within 0.13 meV per atom in nine of ten, but about one magnetic run in fifty ended in another state."}, "notes": ["A learned potential took the relaxation's first steps, and DFT finished it. No distortion of lower symmetry was looked for, except any that an order of spins or orbitals brings, so the crystal may be unstable against one.", "The hull is built from a list of measured and predicted phases of these elements, in the same method. Most of those were relaxed by a learned potential and then loosely by DFT, which in a few left the potential's cell as it was.", "In our tests the cohesive energies of 22 transition metals missed by 0.4 eV per atom on average, and a compound carries its elements' errors in proportion.", "The states at the Fermi level are averaged over about 0.1 eV.", "The formation energy is relative to bcc Nb, fcc Cu, hcp Zn and fcc Al.", "Our list of phases has no other structure of this formula, so none was compared."], "structure": {"cell": {"a": 3.796, "b": 3.882, "c": 3.959}, "sites": [["Nb", "1a", 0, 0, 0], ["Cu", "1g", 0, 0.5, 0.5], ["Zn", "1d", 0.5, 0, 0.5], ["Al", "1f", 0.5, 0.5, 0]], "relaxed_in": "r²SCAN", "before_relaxation": {"source": "a calculated one from the Alexandria database", "space_group": "Pmmm", "cell": {"a": 3.821, "b": 3.91, "c": 4.01}, "sites": [["Nb", "1a", 0, 0, 0], ["Cu", "1g", 0, 0.5, 0.5], ["Zn", "1d", 0.5, 0, 0.5], ["Al", "1f", 0.5, 0.5, 0]]}}, "values": {"formation_energy_eV_per_atom": -0.24, "energy_above_hull_meV_per_atom": 81, "cohesive_energy_eV_per_atom": 4.09, "band_gap_eV": 0.0, "states_at_fermi_level_per_eV_per_atom": 0.4, "unenhanced_sommerfeld_coefficient_mJ_per_K2_per_mol_of_atoms": 0.94, "density_g_per_cm3": 7.08, "volume_Å3_per_atom": 14.58, "magnetic_order": "none", "dimensions_of_bonding": 3, "is_polar": false, "nearest_neighbours_Å": {"Cu–Zn": 2.71, "Nb–Al": 2.71}, "neighbours": {"Nb": "4 Al at 2.71 Å, 4 Zn at 2.74 Å and 4 Cu at 2.77 Å [cuboctahedron]", "Cu": "4 Zn at 2.71 Å, 4 Al at 2.74 Å and 4 Nb at 2.77 Å [cuboctahedron]", "Zn": "4 Cu at 2.71 Å, 4 Nb at 2.74 Å and 4 Al at 2.77 Å [cuboctahedron]", "Al": "4 Nb at 2.71 Å, 4 Cu at 2.74 Å and 4 Zn at 2.77 Å [cuboctahedron]"}, "shortest_distances_of_other_pairs_Å": {"Nb–Nb": 3.8, "Cu–Cu": 3.8, "Zn–Zn": 3.8, "Al–Al": 3.8}, "lowest_mixture_of_other_formulas": [{"formula": "Nb2CuAl3", "space_group": "P6_3/mmc", "share_of_atoms": 0.5, "formation_energy_eV_per_atom": -0.482, "structure_is_from": "OQMD"}, {"formula": "NbZn2", "space_group": "P6_3/mmc", "share_of_atoms": 0.25, "formation_energy_eV_per_atom": -0.232, "structure_is_from": "the Materials Project"}, {"formula": "Cu3Zn", "space_group": "Pm-3m", "share_of_atoms": 0.193, "formation_energy_eV_per_atom": -0.076, "structure_is_by_analogy": true}, {"formula": "Cu5Zn8", "space_group": "I-43m", "share_of_atoms": 0.057, "formation_energy_eV_per_atom": -0.126, "structure_is_from": "the Materials Project"}], "energy_above_that_mixture_meV_per_atom": 81}, "notes_on_the_results": {"notes": ["No lower state came from starting with parallel or opposed spins."]}, "run_times": {"relaxation_and_ground_state": ["The learned potential PET-MAD, first guess at the structure, which DFT may not use (4 atoms): 13 s on 4 vCPUs (AMD EPYC).", "r²SCAN single point, 13 runs: from 4 s (4 atoms, 588 k-points, light settings) to 16 s (8 atoms, 320 k-points, spin-polarised, light settings) on 4 vCPUs (AMD EPYC), summing to 1.8 min.", "r²SCAN relaxation (4 atoms, 640 k-points, 5 steps): 12 s on 4 vCPUs (AMD EPYC).", "r²SCAN relaxation (4 atoms, 3,456 k-points, 5 steps): 14 s on 16 vCPUs (AMD EPYC).", "r²SCAN single point with band energies (4 atoms, 686 k-points, bands at 559 k-points): 7 s on 4 vCPUs (AMD EPYC).", "Together these used 13 vCPU-minutes."]}}